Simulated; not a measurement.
{"material": "amorphous B₀.₉P₀.₁O₁.₆ on Si", "family": "amorphous insulators on silicon, germanium and other cubic channels", "design": {"channel": "Si", "host": "B", "guest": "P", "share": 0.1, "nitrogen": 0}, "what": "band alignment of amorphous B₀.₉P₀.₁O₁.₆ and Si(001), as the mean of 10 stacks", "method": "A stack is periodic, with two abrupt interfaces on Si(001), and has no native oxide, interlayer, hydrogen or fixed charge. The insulator has just enough extra anions to take the electrons of the faces' cut bonds. The insulator was melted and quenched between the faces by the learned potential PET-MAD, with every mass set to 25 u, under restraints that keep the channel whole, its back bonds free of anions, the anions apart and the film unpolarised. Then r²SCAN relaxed it for up to about eight steps at one k-point, with the channel's inner planes held, and lined up the two sides by the potentials at their atoms. The insulator's edges are medians over 5 cells of the glass alone, which PET-MAD quenched and r²SCAN relaxed. They are from PBE0 with 1/ε∞ of exact exchange, in one snapshot of PET-MAD's zero-point and 300 K vibrations. The channel's edges are HSE06's at r²SCAN's lattice, with the valence edge raised as spin–orbit coupling raises r²SCAN's. The code is our DFT code, but for the channel's lattice and spin–orbit shift and the glass's ε∞, which are VASP's. The optical permittivity is from r²SCAN in VASP.", "check_against_measurements": {"summary": "This method failed its check, against internal photoemission from one group on 12 channels and photoemission from seven groups on silicon. Between channels, a change in the insulator's conduction edge over the channel's valence edge was 0.68 eV off (root mean square), where 0.5 was allowed and predicting no change gives 0.70. A change of insulator was 0.69 eV off for electrons, against 0.64, and 0.87 for holes, against 0.92. Without silica, both were about twice as far off as predicting no change. Against internal photoemission, the conduction edges of insulators other than silica lay 0.5 eV too low on silicon, on average, and 0.5 eV too high on germanium. Barriers for holes were 0.7 eV too high on average, and Al₂O₃'s and HfO₂'s on silicon 0.9 to 2.3 eV too high. Nine of the alloy channels weren't compared, SiGe among them. The channel's gap, which the barrier for electrons subtracts, is unchecked, as are the density, the permittivity and the bonds.", "properties": {}}, "caveats": ["The potential feels no long-range field, and it sets where the ions near the interface end up, and so the interface's dipole. Melting eight pairs again in r²SCAN moved their mean barriers by up to 0.7 eV, and the standard errors leave that out.", "A stack has a gap if r²SCAN gives it over 0.3 eV at its one k-point. The others are averaged in, and the mean is unsound if they are the majority.", "By our own rule, a cell is partly crystallised if its cations' strongest Bragg peak is over half a perfect crystal's. Glassy ones have 0.15 to 0.4 of it, and some lie between.", "The hybrid's gaps of these glasses can miss those of real films by about 2 eV either way. Silica's is 9.9 eV against a measured 8.9 (Afanas'ev and Stesmans, 2000)."], "percent_of_stacks_with_a_gap": 70.0, "channel_gap_ev": 1.117, "values": {"electron_barrier_ev": 4.052, "hole_barrier_ev": 5.343, "insulator_gap_ev": 10.512, "density_g_cm3": 1.589, "optical_permittivity": 1.922}, "standard_errors_of_sampling": {"electron_barrier_ev": 0.13, "hole_barrier_ev": 0.152, "insulator_gap_ev": 0.124, "density_g_cm3": 0.036, "optical_permittivity": 0.037}, "standard_deviation_between_stacks_ev": 0.384, "with_the_glass_edges_from": {"r2scan": {"electron_barrier_ev": 2.96, "hole_barrier_ev": 2.281}, "hse06": {"electron_barrier_ev": 3.096, "hole_barrier_ev": 3.162}, "dielectric_dependent_pbe0_at_rest": {"electron_barrier_ev": 4.202, "hole_barrier_ev": 5.422}}, "partly_crystallised_but_counted_with_the_rest": {"stacks": "0 of 10", "cells_of_the_glass": "0 of 5"}, "definitions": "The barrier for holes is the channel's valence edge less the insulator's, and that for electrons is the insulator's conduction edge less the channel's. By our own rule, the glass's valence edge passes over one filled level for every 20 anions, which in oxides usually puts it 0.2 to 0.7 eV under the highest, and with nitrogen can put it further. Its conduction edge passes over up to as many empty levels that are spread over fewer than ten atoms.", "run_times": ["r²SCAN and HSE06 on the channel's crystal in our DFT code (8 atoms): 26 s on 16 vCPUs (Intel Xeon).", "melt, quench and vibrations of the glass with PET-MAD, 6 runs (130 atoms): 2,866 to 3,003 s each on 4 vCPUs (AMD EPYC).", "r²SCAN relaxation of the glass in our DFT code, with no result: 2,467 s on 16 vCPUs (Intel Xeon).", "r²SCAN relaxation of the glass in our DFT code, 5 runs (130 atoms): 525 to 730 s each on 16 vCPUs (AMD EPYC, Intel Xeon).", "levels of the glass in our DFT code, once with HSE06 and twice with dielectric-dependent PBE0, 5 runs (130 atoms): 299 to 601 s each on 16 vCPUs (AMD EPYC, Intel Xeon).", "melt and quench of the insulator on the channel with PET-MAD, 10 runs (244 atoms): 558 to 1,752 s each on 16 vCPUs (AMD EPYC, Intel Xeon).", "r²SCAN relaxation of the stack in our DFT code, 10 runs (244 atoms): 106 to 374 s each on 16 vCPUs (AMD EPYC, Intel Xeon)."]}